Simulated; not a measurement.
{"formula": "CaLa2GeO6", "space_group": "R-3", "property": "infrared spectrum", "method": {"name": "r²SCAN, from the harmonic vibrations at Γ and the Born charges", "program": "dft", "known_error": "In our tests of r²SCAN on 200 measured infrared and Raman lines of 41 crystals, half of the frequencies were within 1.6% and nine in ten within 7%, soft ones worst, but no intensity was compared with a measurement."}, "notes": ["By symmetry, the optical modes are 4Ag + 4Eg, seen in Raman spectra alone; and 5Au + 5Eu, seen in infrared spectra alone.", "Only a few kinds of bond are examined in naming a mode's motion, so it may also stretch others.", "The lines are at their harmonic, transverse frequencies. Stability away from Γ wasn't calculated. Intensities are areas, averaged over directions and for a mole of the formula as it's written. A relative one has the largest as 100, and is null where symmetry forbids the line. Brackets give the direction of the field that is absorbed. Only the main shares of the kinetic energy are given.", "The remaining notes are on the crystal's structure and ground state.", "The gap in r²SCAN is typically 20 to 30% too narrow, by our tests."], "structure": {"cell": {"a": 5.782, "c": 13.588}, "sites": [["Ca", "3a", 0, 0, 0], ["La", "6c", 0, 0, 0.2573], ["Ge", "3b", 0, 0, 0.5], ["O", "18f", 0.039, 0.4316, 0.2473]], "relaxed_in": "r²SCAN", "starting_structure": "a calculated one from the Alexandria database"}, "values": {"infrared_active_lines": 10, "strongest_line_cm-1": 370, "its_intensity_km_per_mol": 3570, "total_intensity_km_per_mol": 8651, "highest_polar_longitudinal_frequency_cm-1": 663, "lines": [{"frequency_cm-1": 87, "symmetry": "Eg", "relative_intensity": null, "raman_active": true, "kinetic_energy": "O 63%, La 37%", "motion": "turns GeO₆ groups"}, {"frequency_cm-1": 106, "symmetry": "Ag", "relative_intensity": null, "raman_active": true, "kinetic_energy": "La 98%"}, {"frequency_cm-1": 113, "symmetry": "Au (∥ c)", "relative_intensity": 26, "raman_active": false, "kinetic_energy": "O 47%, La 39%", "motion": "stretches La–O"}, {"frequency_cm-1": 157, "symmetry": "Eu (⊥ c)", "relative_intensity": 31, "raman_active": false, "kinetic_energy": "O 41%, La 34%, Ge 20%", "motion": "stretches La–O"}, {"frequency_cm-1": 184, "symmetry": "Eg", "relative_intensity": null, "raman_active": true, "kinetic_energy": "La 62%, O 38%"}, {"frequency_cm-1": 259, "symmetry": "Eu (⊥ c)", "relative_intensity": 6, "raman_active": false, "kinetic_energy": "O 72%", "motion": "bends GeO₆ groups"}, {"frequency_cm-1": 270, "symmetry": "Au (∥ c)", "relative_intensity": 12, "raman_active": false, "kinetic_energy": "Ca 73%, O 24%"}, {"frequency_cm-1": 313, "symmetry": "Eu (⊥ c)", "relative_intensity": 21, "raman_active": false, "kinetic_energy": "Ca 72%, O 17%"}, {"frequency_cm-1": 321, "symmetry": "Ag", "relative_intensity": null, "raman_active": true, "kinetic_energy": "O 100%", "motion": "turns GeO₆ groups"}, {"frequency_cm-1": 341, "symmetry": "Au (∥ c)", "relative_intensity": 12, "raman_active": false, "kinetic_energy": "Ge 66%, O 22%", "motion": "bends GeO₆ groups"}, {"frequency_cm-1": 370, "symmetry": "Eu (⊥ c)", "relative_intensity": 100, "raman_active": false, "kinetic_energy": "O 55%, Ge 42%", "motion": "bends GeO₆ groups"}, {"frequency_cm-1": 393, "symmetry": "Ag", "relative_intensity": null, "raman_active": true, "kinetic_energy": "O 99%", "motion": "bends GeO₆ groups"}, {"frequency_cm-1": 425, "symmetry": "Au (∥ c)", "relative_intensity": 8, "raman_active": false, "kinetic_energy": "O 92%", "motion": "bends GeO₆ groups"}, {"frequency_cm-1": 441, "symmetry": "Eg", "relative_intensity": null, "raman_active": true, "kinetic_energy": "O 100%", "motion": "bends GeO₆ groups"}, {"frequency_cm-1": 486, "symmetry": "Eg", "relative_intensity": null, "raman_active": true, "kinetic_energy": "O 100%", "motion": "stretches Ge–O antisymmetrically"}, {"frequency_cm-1": 567, "symmetry": "Au (∥ c)", "relative_intensity": 11, "raman_active": false, "kinetic_energy": "O 95%", "motion": "stretches Ge–O antisymmetrically"}, {"frequency_cm-1": 587, "symmetry": "Eu (⊥ c)", "relative_intensity": 15, "raman_active": false, "kinetic_energy": "O 95%", "motion": "stretches Ge–O antisymmetrically"}, {"frequency_cm-1": 689, "symmetry": "Ag", "relative_intensity": null, "raman_active": true, "kinetic_energy": "O 100%", "motion": "stretches Ge–O symmetrically"}]}, "ground_state": {"method": "r²SCAN", "program": "dft", "energy_above_hull_meV_per_atom": 58, "magnetic_order": "none"}, "notes_on_the_results": {"notes": ["The Born charges, as means over directions and each element's atoms, are 2.48 for Ca, 4.15 for La, 4.04 for Ge and −2.47 for O."]}, "run_times": {"this_property": ["r²SCAN DFPT Γ-point phonons, permittivity and Born charges with their ground state (10 atoms, 4×4×4 k-mesh, further k-points of its own for the field's response): 22 s on 16 vCPUs (Intel Xeon)."]}}